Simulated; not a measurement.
{"formula": "Ba4Sr5Ca2", "space_group": "C2/m", "property": "relaxed structure and formation energy", "method": {"name": "r²SCAN", "program": "dft", "known_error": "On alloys and other crystals with few anions or none in our tests, it missed measured formation enthalpies by 0.05 eV per atom and volumes by 1.5% on average. Its competing phases and elements may have used any of our builds. Put on one zero, their energies agreed within 0.13 meV per atom in nine of ten, but about one magnetic run in fifty ended in another state."}, "notes": ["A learned potential took the relaxation's first steps, and DFT finished it. No distortion of lower symmetry was looked for, except any that an order of spins or orbitals brings, so the crystal may be unstable against one.", "The hull is built from a list of measured and predicted phases of these elements, in the same method. Most of those were relaxed by a learned potential and then loosely by DFT, which in a few left the potential's cell as it was.", "The states at the Fermi level are averaged over about 0.1 eV.", "A label such as Ba1 counts that element's sites, in the structure's order.", "The formation energy is relative to bcc Ba, fcc Sr (ferromagnetic in r²SCAN, unlike the real metal; the moments lower that metal by about 8 meV per Sr atom) and fcc Ca.", "Our list of phases has no other structure of this formula, so none was compared."], "caution": "Some of these results are doubtful; see the notes after them.", "values": {"formation_energy_eV_per_atom": 0.043, "energy_above_hull_meV_per_atom": 58, "cohesive_energy_eV_per_atom": 1.89, "band_gap_eV": 0.0, "states_at_fermi_level_per_eV_per_atom": 0.72, "unenhanced_sommerfeld_coefficient_mJ_per_K2_per_mol_of_atoms": 1.71, "density_g_per_cm3": 2.79, "volume_Å3_per_atom": 57.81, "magnetic_order": "antiferromagnetic", "kind_of_order_is_decided_in_this_method": true, "net_moment_μB_per_formula_unit": 0.0, "dimensions_of_bonding": 3, "is_polar": false, "nearest_neighbours_Å": {"Ba–Ba": 4.01, "Ca–Ca": 4.11, "Sr–Sr": 4.11}, "neighbours": {"Ba1": "4 Ba (2 at 4.11 and 2 at 4.46 Å), 1 Ca at 4.11 Å and 6 Sr at 4.21 to 4.42 Å", "Ba2": "3 Ba (1 at 4.01 and 2 at 4.11 Å), 4 Sr (1 at 4.18, 1 at 4.23 and 2 at 4.38 Å) and 4 Ca (2 at 4.35 and 2 at 4.39 Å)", "Sr1": "6 Sr (2 at 4.11 and 4 at 4.34 Å), 2 Ca at 4.19 Å and 4 Ba at 4.38 Å [cuboctahedron]", "Sr2": "5 Sr (2 at 4.11, 1 at 4.46 and 2 at 4.57 Å), 4 Ba (1 at 4.18, 1 at 4.21 and 2 at 4.40 Å) and 2 Ca at 4.36 Å", "Sr3": "5 Sr (2 at 4.11, 2 at 4.34 and 1 at 4.46 Å), 4 Ba (1 at 4.23, 1 at 4.34 and 2 at 4.42 Å) and 2 Ca at 4.33 Å", "Ca": "2 Ca at 4.11 Å, 5 Ba (1 at 4.11, 2 at 4.35 and 2 at 4.39 Å) and 5 Sr (1 at 4.19, 2 at 4.33 and 2 at 4.36 Å) [anticuboctahedron]"}, "lowest_mixture_of_other_formulas": [{"formula": "Sr2Ca", "space_group": "P-3m1", "share_of_atoms": 0.545, "formation_energy_eV_per_atom": -0.01, "structure_is_from": "our own calculations"}, {"formula": "Ba13Sr2", "space_group": "P-1", "share_of_atoms": 0.372, "formation_energy_eV_per_atom": -0.022, "structure_is_from": "Alexandria"}, {"formula": "BaSr", "space_group": "C2/m", "share_of_atoms": 0.083, "formation_energy_eV_per_atom": -0.016, "structure_is_by_analogy": true}], "energy_above_that_mixture_meV_per_atom": 58}, "structure": {"cell": {"a": 29.381, "b": 4.107, "c": 10.566, "beta": 94.03}, "sites": [["Ba", "4i", 0.226, 0, 0.82], ["Ba", "4i", 0.459, 0, 0.6436], ["Sr", "2a", 0, 0, 0], ["Sr", "4i", 0.3192, 0, 0.5348], ["Sr", "4i", 0.3702, 0, 0.9425], ["Ca", "4i", 0.0892, 0, 0.7073]], "relaxed_in": "r²SCAN", "before_relaxation": {"source": "a calculated one from the Alexandria database", "space_group": "C2/m", "cell": {"a": 29.037, "b": 4.099, "c": 10.386, "beta": 95.13}, "sites": [["Ba", "4i", 0.2264, 0, 0.8185], ["Ba", "4i", 0.4578, 0, 0.6459], ["Sr", "2a", 0, 0, 0], ["Sr", "4i", 0.3181, 0, 0.5339], ["Sr", "4i", 0.3696, 0, 0.9461], ["Ca", "4i", 0.0887, 0, 0.7028]]}}, "notes_on_the_results": {"notes": ["DFT often gives a metal weak moments that the real one lacks, so this one's may not be real.", "In its magnetic order, a distortion shifts atoms by up to 0.04 Å, which is averaged out in the structure that is given."]}, "run_times": {"relaxation_and_ground_state": ["The learned potential PET-MAD, first guess at the structure, which DFT may not use (11 atoms): 14 s on 4 vCPUs (AMD EPYC).", "r²SCAN single point, 3 runs (11 atoms): from 14 s (60 k-points, light settings) to 60 s (24 k-points, spin-polarised) on 4 vCPUs (AMD EPYC), summing to 89 s.", "r²SCAN single point, 11 runs (spin-polarised, light settings): from 27 s (11 atoms, 60 k-points) to 3.2 min (44 atoms, 20 k-points) on 16 vCPUs (AMD EPYC), summing to 14 min.", "r²SCAN relaxation, 9 runs: from 18 s (11 atoms, 60 k-points, 5 steps) to 7.6 min (44 atoms, 27 k-points, spin-polarised, 5 steps) on 16 vCPUs (AMD EPYC), summing to 31 min.", "r²SCAN single point with band energies (44 atoms, 45 k-points, bands at 64 k-points, spin-polarised): 11 min on 16 vCPUs (AMD EPYC).", "Together these used 15 vCPU-hours."]}}